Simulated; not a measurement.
{"formula": "Mg8Cu2Ag", "space_group": "C2/m", "property": "Bader charges", "method": {"name": "r²SCAN, with Bader's analysis of the density", "program": "our DFT code", "known_error": "In our tests on over 100 crystals, our DFT code's and VASP's mean charges of an element differed by 0.01 e in the median, and by about 0.3 e at most, in perchlorates, where our DFT code's match a calculation with all the electrons."}, "notes": ["Sites are numbered by element in the order of the structure's list, and are given only where an element's atoms differ by 0.05 e or more.", "A Bader charge is not an oxidation state: in a salt it's usually smaller, and in an alloy it also counts how the atoms share the space.", "Our own script averages the atoms' charges, and gives any maximum of the density on a bond between two like atoms of a non-metal or metalloid to those atoms.", "Electrons between the atoms, as in an electride, count as an atom's unless the density has a maximum there."], "structure": {"cell": {"a": 9.785, "b": 4.495, "c": 9.489, "beta": 98.32}, "sites": [["Mg", "4i", 0.1235, 0, 0.605], ["Mg", "4i", 0.1674, 0, 0.2985], ["Mg", "4i", 0.2722, 0, 0.906], ["Mg", "4i", 0.4534, 0, 0.194], ["Cu", "4i", 0.3917, 0, 0.5498], ["Ag", "2a", 0, 0, 0]], "relaxed_in": "r²SCAN", "starting_structure": "a calculated one from the Alexandria database"}, "values": {"mean_charges_e": {"Mg": 1.1, "Cu": -2.69, "Ag": -3.44}, "charges_of_unlike_sites_e": {"Mg1": 1.39, "Mg2": 1.38, "Mg3": 0.53, "Mg4": 1.11}, "mean_basin_volumes_Å3": {"Mg": 10.6, "Cu": 36.0, "Ag": 49.6}}, "ground_state": {"method": "r²SCAN", "program": "our DFT code", "energy_above_hull_meV_per_atom": 64, "magnetic_order": "none"}, "notes_on_the_results": {"notes": ["The remaining notes are on the crystal's structure and ground state.", "The crystal's relaxation began in space group P-1 with 11 atoms in the primitive cell, and ended within 0.03 Å of the higher symmetry of space group C2/m."]}, "run_times": {"this_property": ["Our DFT code, r²SCAN single point with Bader charges (11 atoms, 486 k-points): 41 s on 16 vCPUs (Intel Xeon)."]}}